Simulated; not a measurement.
{"formula": "ZrSiO4", "space_group": "I4_1/amd", "property": "a dopant's or impurity's charge states, levels and formation energy", "of": {"defect": "Na on Zr's site"}, "series": ["Guests on Zr's site in ZrSiO4 (I4_1/amd)", "Na on Zr's site in different crystals"], "results": {"r²SCAN": {"method": {"name": "r²SCAN supercell at one k-point, searched from several starting structures in PBEsol, corrected for its size, and set against HSE06's band edges, with the energies of the states that are stable or nearly so from a larger supercell of 252 atoms", "program": "VASP 6.6.1 for the supercells and the alignment of the band edges, and our DFT code for the host's permittivities, gap in HSE06 and competing phases, with our own scripts for the search, the relaxations and the size correction", "known_error": "As it's run here, against 16 measured levels of s and p elements on a site (12 in Si or Ge), this method was 0.09 eV off on average, or 7% of the gap (34% at worst), where guessing mid-gap is 31% off. That passed our mark. It gave no value for 2 more. The tests of the method as it's run here weren't blind: the calculation, and our rules for which values count, were refined after results on those cases had been seen, though nothing was fitted to them. Localised holes have come out as much as 0.8 eV too deep, which for Zn in Ga₂O₃ was 108% of the measured depth. Formation energies were checked only for 8 interstitial 3d metals in Si, and were 0.43 eV (16%) from measured ones on average, and mostly too low.", "formation_energies": "They are VASP's, all lowered by 0.01 eV, which is our DFT code's difference from it on single points at a charge of −3, each with its own elements. That is because VASP's PAW files here are lighter."}, "values": {"host_band_gap_in_HSE06_eV": 6.45, "stable_charges": [1, -1, -2, -3], "transition_levels": [{"charges": "+1/-1", "above_valence_band_eV": 0.91, "below_conduction_band_eV": 5.54}, {"charges": "-1/-2", "above_valence_band_eV": null, "below_conduction_band_eV": null}, {"charges": "-2/-3", "rests_on": "the carrier's orbital in the distorted cell without it, which avoids self-interaction", "above_valence_band_eV": 1.91, "below_conduction_band_eV": 4.54, "kind": "hole localised at the defect"}], "formation_energy_with_fermi_level_at_valence_band_top_eV": {"+1": 6.79, "0": 8.24, "-1": 8.61, "-2": 9.59, "-3": 11.5}, "formation_energy_with_fermi_level_in_mid_gap_eV": 1.83, "growth_for_these_energies": {"favours_the_defect": "most", "chemical_potentials_from_elements_at_0_K_eV": {"Na": -2.66, "Zr": -9.25}, "in_equilibrium_with": ["O₂ gas at 1000 K and 1 bar", "solid Na₂ZrSi₂O₇ from the Materials Project", "solid Na₂ZrSi₄O₁₁ from the Materials Project"]}, "unpaired_electrons": {"+1": 0, "-1": 0, "-2": 1, "-3": 0}, "capture_of_a_carrier": {"charge_before": -2, "captures": "electron", "zero_phonon_line_eV": 4.54, "relaxation_energy_eV": 1.22, "mean_phonon_energy_meV": 81, "huang_rhys_factor": 15.1, "classical_barrier_to_nonradiative_capture_eV": 2.25, "emission_peak_if_radiative_eV": 3.32, "emission_width_at_300_K_eV": 0.78}}, "bader_charges": {"method": "Bader's partition of r²SCAN's density in our DFT code, on VASP's structures and spins, in units of e. They are usually much smaller than formal charges.", "by_the_cell's_charge": {"+1": {"guest": 0.88, "atom_that_it_replaces": 2.77, "nearest_neighbours": [{"element": "O", "count": 8, "mean_charge": -1.19, "in_the_perfect_crystal": -1.52}]}, "−1": {"guest": 0.88, "atom_that_it_replaces": 2.77, "nearest_neighbours": [{"element": "O", "count": 8, "mean_charge": -1.36, "in_the_perfect_crystal": -1.52}]}, "−3": {"guest": 0.88, "atom_that_it_replaces": 2.77, "nearest_neighbours": [{"element": "O", "count": 8, "mean_charge": -1.53, "in_the_perfect_crystal": -1.52}]}}}, "second_code": {"method": "Our DFT code repeated the stable states in r²SCAN as single points on VASP's structures and spins, with its own PAW files and its own energies of the elements. It then searched each for a lower electronic state, with the spin free and the atoms held. The structures, the band edges, any change in a larger supercell and any hydrogen-like estimate are taken from the first calculation, so those aren't checked. For a localised carrier only the closed shell at its structure was repeated, since its energy is taken from that.", "levels_above_valence_band": {"(+1/−1)": {"VASP_eV": 0.91, "dft_eV": 0.93, "difference_as_percent_of_the_gap": 0.3}, "(−2/−3)": {"VASP_eV": 1.91, "dft_eV": 1.89, "difference_as_percent_of_the_gap": -0.2}}, "formation_energy_from_the_elements_in_mid_gap": {"VASP_eV": 8.43, "dft_eV": 8.42, "difference_as_percent": -0.2}, "search_by_charge": {"+1": "It found no state more than 0.05 eV lower.", "−1": "It found no state more than 0.05 eV lower.", "−3": "It found no state more than 0.05 eV lower."}}, "g0w0": {"method": "Our DFT code ran G₀W₀ from r²SCAN, without spin–orbit coupling, on the host's own cell, with a k-mesh of 3×3×3, and on the defect's closed shells, with the supercell's 96 sites and one k-point. A closed shell's quasiparticle gives the level with the atoms held, and our own code corrects that for the cell's size, taking its charge as a point. VASP's energy of the relaxation that follows is added where an electron leaves, and subtracted where one arrives. A level that takes several electrons at once is the mean of its steps. These levels weren't converged in the cell's size or checked against measurements, and a d or f level can depend strongly on the functional from which G₀W₀ starts.", "host's_gap_eV": 7.19, "levels": {"(+1/−1)": {"r²SCAN's_level_as_percent_of_HSE06's_gap": 14, "no_value_in_G₀W₀": "A run gave no result."}}}}, "HSE06": {"method": {"name": "HSE06 supercell at one k-point, with the atoms relaxed from where r²SCAN left them after a search in PBEsol, and also from where the other hybrid did, and corrected for its size, with r²SCAN's changes of energy in a larger supercell of 252 atoms", "program": "Our DFT code, after the semilocal runs in VASP 6.6.1, with our own scripts for the search, the relaxations and the size correction", "known_error": "As it's run here, against 18 measured levels of s and p elements on a site (13 in Si or Ge), this method was 0.08 eV off on average, or 9% of the gap (36% at worst), and mostly too high, where guessing mid-gap is 32% off. That passed our mark. The tests of the method as it's run here weren't blind: the calculation, and our rules for which values count, were refined after results on those cases had been seen, though nothing was fitted to them. It usually binds a localised hole less deeply than the study in r²SCAN does."}, "values": {"host_band_gap_eV": 6.46, "stable_charges": [1, -1, -3], "transition_levels": [{"charges": "+1/-1", "above_valence_band_eV": 1.01, "below_conduction_band_eV": 5.45}, {"charges": "-1/-3", "above_valence_band_eV": 1.54, "below_conduction_band_eV": 4.91}]}}, "DD-RSH-CAM": {"method": {"name": "DD-RSH-CAM supercell at one k-point, with the atoms relaxed from where r²SCAN left them after a search in PBEsol, and also from where the other hybrid did, and corrected for its size, with r²SCAN's changes of energy in a larger supercell of 252 atoms", "program": "Our DFT code, after the semilocal runs in VASP 6.6.1, with our own scripts for the search, the relaxations and the size correction", "known_error": "As it's run here, against 16 measured levels of s and p elements on a site (13 in Si or Ge), this method was 0.10 eV off on average, or 10% of the gap (42% at worst), and mostly too high, where guessing mid-gap is 31% off. That passed our mark. It gave no value for 2 more. The tests of the method as it's run here weren't blind: the calculation, and our rules for which values count, were refined after results on those cases had been seen, though nothing was fitted to them. Localised holes have come out over 1 eV too deep, which for Li in MgO is over 150% of the measured depth."}, "values": {"host_band_gap_eV": 8.0, "stable_charges": [3, 2, 1, -1, -3], "further_charges_may_be_stable": true, "transition_levels": [{"charges": "+3/+2", "above_valence_band_eV": 1.24, "below_conduction_band_eV": 6.75}, {"charges": "+2/+1", "above_valence_band_eV": 1.26, "below_conduction_band_eV": 6.74}, {"charges": "+1/-1", "above_valence_band_eV": 2.03, "below_conduction_band_eV": 5.97}, {"charges": "-1/-3", "above_valence_band_eV": 2.57, "below_conduction_band_eV": 5.43}]}}}, "formation_energy_from_the_elements_in_mid_gap": {"about": "The guest comes from its element at 0 K, and any atom that it replaces returns to its own, so no compound limits their chemical potentials. The Fermi level is in the middle of HSE06's gap, and each method has its own lowest charge there. The elements have r²SCAN's structures and magnetic orders in each method, but for weak moments and moves worth under 0.05 eV, and any change that r²SCAN found in a larger supercell is added in each. Unless it's noted otherwise, the r²SCAN and rev-vdW-DF2 values are VASP's, shifted by our DFT code's difference from it on single points in r²SCAN. The HSE06 value comes from the same code and supercells as its levels, with no dispersion forces. The rev-vdW-DF2 value comes from single points in VASP on r²SCAN's structures and spins, at each charge within 0.5 eV of the lowest in r²SCAN. HSE06's and rev-vdW-DF2's formation energies haven't been checked against measurements. HSE06's value rests on elemental Zr, and a hybrid is poorly suited to a metal with partly filled d bands.", "r²SCAN": {"program": "VASP, shifted towards our DFT code", "charge": -3, "energy_eV": 8.42}, "HSE06": {"program": "our DFT code", "charge": -3, "energy_eV": 8.45, "by_charge_with_fermi_level_at_valence_band_top_eV": {"+1": 13.03, "−1": 15.05, "−3": 18.14}}, "rev-vdW-DF2": {"program": "VASP, shifted towards our DFT code", "charge": -3, "energy_eV": 8.03}, "agreement": {"on_the_sign": "they agree", "spread_eV": 0.42, "spread_as_percent_of_the_mean_size": 5}}, "explaining_quantities": {"about": "These are for the first supercell, and the charges that came out stable, except those whose energy is only an estimate. Each functional relaxes from the last one's structure, and stops once it's predicted to gain under 8 meV more (16 in r²SCAN, after its first step), so distances may be a few hundredths of an Å off its own minimum, or still the last one's. One k-point can split bonds that should be equal, by as much as 6% for a soft centre in a narrow gap, and so a splitting of that size doesn't show a real distortion. A guest's move off its site may be false too. Orbitals are Kohn–Sham ones at the supercell's one k-point, which misses the band edges, and count from that functional's own valence-band top with no correction for the cell's charge, so they aren't transition levels. The nearest atoms needn't all be bonded.", "host_band_edges_on_r²SCAN's_structure_with_the_mean_potentials_aligned": {"r²SCAN": {"valence_band_top_eV": 0.0, "conduction_band_bottom_eV": 5.23}, "HSE06": {"valence_band_top_eV": -0.82, "conduction_band_bottom_eV": 5.63}}, "host_static_permittivity_in_r²SCAN_principal_values": [11.9, 12.6, 12.6], "r²SCAN": {"moments_and_shares": "within VASP's atomic spheres", "nearest_atoms_of_the_replaced_atom_Å": {"O": [2.13, 2.13, 2.13, 2.13, 2.28, 2.28, 2.28, 2.28]}, "by_charge": {"+1": {"nearest_atoms_Å": {"O": [2.13, 2.13, 2.32, 2.33, 2.49, 2.49]}, "guest_off_its_site_Å": 0.18, "largest_move_of_a_host_atom_Å": 0.81, "the_cell's_moment_μB": 0, "highest_filled_orbital": {"eV": 0.09, "percent_on_the_guest": 0}, "lowest_empty_orbital": {"eV": 3.44, "percent_on_the_guest": 0}}, "-1": {"nearest_atoms_Å": {"O": [2.17, 2.2, 2.27, 2.29, 2.4, 2.49, 2.59]}, "guest_off_its_site_Å": 0.21, "largest_move_of_a_host_atom_Å": 0.86, "the_cell's_moment_μB": 0, "highest_filled_orbital": {"eV": 0.17, "percent_on_the_guest": 0}, "lowest_empty_orbital": {"eV": 3.39, "percent_on_the_guest": 0}}, "-2": {"nearest_atoms_Å": {"O": [2.16, 2.22, 2.22, 2.24, 2.41, 2.49, 2.49, 2.5]}, "guest_off_its_site_Å": 0.08, "largest_move_of_a_host_atom_Å": 0.2, "percent_of_the_trapped_carrier_on_the_guest": 0}, "-3": {"nearest_atoms_Å": {"O": [2.22, 2.22, 2.22, 2.22, 2.48, 2.48, 2.48, 2.48]}, "guest_off_its_site_Å": 0.0, "largest_move_of_a_host_atom_Å": 0.2, "the_cell's_moment_μB": 0, "highest_filled_orbital": {"eV": 0.2, "percent_on_the_guest": 0}, "lowest_empty_orbital": {"eV": 5.23, "percent_on_the_guest": 0}}}}, "HSE06": {"moments_and_shares": "Hirshfeld's and Voronoi's, in our DFT code", "nearest_atoms_of_the_replaced_atom_Å": {"O": [2.27, 2.27, 2.27, 2.27]}, "by_charge": {"+1": {"nearest_atoms_Å": {"O": [2.32, 2.32, 2.53, 2.53]}, "guest_off_its_site_Å": 0.2, "largest_move_of_a_host_atom_Å": 0.86, "the_cell's_moment_μB": 0, "highest_filled_orbital": {"eV": 0.09, "percent_on_the_guest": 0}, "lowest_empty_orbital": {"eV": 5.64, "percent_on_the_guest": 0}}, "-1": {"nearest_atoms_Å": {"O": [2.18, 2.21, 2.29, 2.3, 2.42, 2.5, 2.6]}, "guest_off_its_site_Å": 0.22, "largest_move_of_a_host_atom_Å": 0.92, "the_cell's_moment_μB": 0, "highest_filled_orbital": {"eV": 0.16, "percent_on_the_guest": 0}, "lowest_empty_orbital": {"eV": 5.64, "percent_on_the_guest": 0}}, "-3": {"nearest_atoms_Å": {"O": [2.24, 2.24, 2.24, 2.24, 2.48, 2.48, 2.48, 2.48]}, "guest_off_its_site_Å": 0.0, "largest_move_of_a_host_atom_Å": 0.21, "the_cell's_moment_μB": 0, "highest_filled_orbital": {"eV": 0.19, "percent_on_the_guest": 0}, "lowest_empty_orbital": {"eV": 6.44, "percent_on_the_guest": 0}}}}, "DD-RSH-CAM": {"moments_and_shares": "Hirshfeld's and Voronoi's, in our DFT code", "nearest_atoms_of_the_replaced_atom_Å": {"O": [2.27, 2.27, 2.27, 2.27]}, "by_charge": {"+3": {"nearest_atoms_Å": {"O": [2.13, 2.22, 2.27, 2.36, 2.42, 2.42, 2.48]}, "guest_off_its_site_Å": 0.14, "largest_move_of_a_host_atom_Å": 0.95, "the_cell's_moment_μB": 4, "moment_on_the_guest_μB": 0.02, "highest_filled_orbital": {"eV": -0.07, "percent_on_the_guest": 0}, "lowest_empty_orbital": {"eV": 3.81, "percent_on_the_guest": 1}}, "+2": {"nearest_atoms_Å": {"O": [2.0, 2.1, 2.23, 2.31, 2.34, 2.35, 2.4, 2.89]}, "guest_off_its_site_Å": 0.37, "largest_move_of_a_host_atom_Å": 1.46, "the_cell's_moment_μB": 3, "moment_on_the_guest_μB": 0.01, "highest_filled_orbital": {"eV": 0.18, "percent_on_the_guest": 0}, "lowest_empty_orbital": {"eV": 4.03, "percent_on_the_guest": 2}}, "+1": {"nearest_atoms_Å": {"O": [2.16, 2.16, 2.31, 2.31, 2.57, 2.57]}, "guest_off_its_site_Å": 0.23, "largest_move_of_a_host_atom_Å": 0.9, "the_cell's_moment_μB": 0, "highest_filled_orbital": {"eV": 0.09, "percent_on_the_guest": 0}, "lowest_empty_orbital": {"eV": 7.58, "percent_on_the_guest": 0}}, "-1": {"nearest_atoms_Å": {"O": [2.16, 2.2, 2.2, 2.28, 2.33, 2.43, 2.51, 2.62]}, "guest_off_its_site_Å": 0.23, "largest_move_of_a_host_atom_Å": 0.96, "the_cell's_moment_μB": 0, "highest_filled_orbital": {"eV": 0.16, "percent_on_the_guest": 0}, "lowest_empty_orbital": {"eV": 7.59, "percent_on_the_guest": 0}}, "-3": {"nearest_atoms_Å": {"O": [2.26, 2.26, 2.26, 2.26, 2.48, 2.48, 2.48, 2.48]}, "guest_off_its_site_Å": 0.0, "largest_move_of_a_host_atom_Å": 0.22, "the_cell's_moment_μB": 0, "highest_filled_orbital": {"eV": 0.2, "percent_on_the_guest": 0}, "lowest_empty_orbital": {"eV": 7.96, "percent_on_the_guest": 0}}}}}, "structure": {"host": {"relaxed_in": "r²SCAN", "relaxed_by": "our DFT code", "origin_choice": 2, "cell": {"a": 6.623, "c": 5.988}, "sites": [["Zr", "4a", 0, 0.75, 0.125], ["Si", "4b", 0, 0.25, 0.375], ["O", "16h", 0, 0.066, 0.1958]], "starting_structure": "a measured one from the Crystallography Open Database"}, "defect_in_r²SCAN": {"supercell_vectors_Å": [[6.623, -6.623, 5.988], [6.623, 6.623, 5.988], [-6.623, -6.623, 5.988]], "the_16_nearest_atoms_from_the_guest_by_charge_Å": {"+1": [["O", 1.84, 0.3, -1.02], ["O", -0.3, -1.85, 1.01], ["O", 0.09, 2.11, 0.33], ["O", -2.11, -0.09, -0.34], ["O", -0.93, -0.85, 1.94], ["O", 0.85, 0.93, -1.96], ["O", 1.52, -0.13, 1.97], ["O", 0.12, -1.52, -1.97], ["Si", 0.33, -0.29, 3.0], ["Si", 0.28, -0.33, -3.01], ["Zr", -3.23, -0.15, 1.44], ["Zr", 0.15, 3.22, -1.45], ["Si", 0.12, 3.24, 1.47], ["Si", -3.24, -0.12, -1.47], ["Si", 3.38, -0.04, -1.66], ["Si", 0.04, -3.39, 1.65]], "-1": [["O", -2.08, 0.11, -0.51], ["O", 0.2, -2.15, 0.26], ["O", 1.81, 0.5, -1.14], ["O", 0.14, 2.25, 0.22], ["O", -1.14, 0.06, 1.99], ["O", 1.48, 0.05, 1.89], ["O", 0.81, 1.14, -2.07], ["O", 0.12, -1.33, -2.22], ["Si", 0.19, 0.06, 2.87], ["Si", 0.28, -0.1, -3.16], ["Zr", -3.07, 0.09, 1.36], ["Si", 0.17, -3.27, 1.38], ["Zr", 0.16, -3.24, -1.56], ["Si", -3.22, 0.07, -1.6], ["Si", 0.15, 3.38, 1.36], ["Zr", 0.19, 3.41, -1.55]], "-2": [["O", 0.0, -2.13, 0.4], ["O", -2.19, 0.1, -0.36], ["O", 2.19, 0.1, -0.37], ["O", 0.0, 2.18, 0.51], ["O", 0.0, -1.21, -2.08], ["O", -1.31, 0.08, 2.11], ["O", 1.31, 0.08, 2.11], ["O", 0.0, 1.42, -2.06], ["Si", 0.0, 0.1, -2.98], ["Si", 0.0, 0.08, 3.02], ["Zr", 0.0, -3.14, -1.45], ["Zr", 3.24, 0.08, 1.48], ["Zr", -3.24, 0.08, 1.48], ["Si", 0.0, -3.26, 1.51], ["Si", -3.33, 0.08, -1.47], ["Si", 3.33, 0.08, -1.47]], "-3": [["O", 2.19, 0.0, -0.39], ["O", -2.19, 0.0, -0.38], ["O", 0.0, 2.19, 0.38], ["O", 0.0, -2.19, 0.39], ["O", 0.0, 1.31, -2.1], ["O", 1.31, 0.0, 2.1], ["O", -1.31, 0.0, 2.1], ["O", 0.0, -1.31, -2.1], ["Si", 0.0, 0.0, 3.0], ["Si", 0.0, 0.0, -3.0], ["Zr", -3.23, 0.0, 1.46], ["Zr", 3.23, 0.0, 1.46], ["Zr", 0.0, -3.23, -1.46], ["Zr", 0.0, 3.23, -1.46], ["Si", -3.33, 0.0, -1.49], ["Si", 0.0, 3.33, 1.49]]}}}, "notes": {"on all the methods": ["Charges from +3 to −3 were calculated, in a supercell of 96 atoms whose images lie 11.1 Å apart. There, at one mean-value k-point, away from Γ, VASP relaxed 138 defect structures with PBEsol, and then, with r²SCAN, the best at each charge that the defect held. A relaxation stops, often at its first step in the second functional, once it is predicted to gain under 4 meV more in the first or 8 meV in the second (16 after its first step), and that gain is counted. One that runs out of steps may have up to 50 meV left. The size correction (after Kumagai and Oba) uses a static permittivity of 11.9 to 12.6 by axis. Of the structures in PBEsol, 64 began from random distortions, at charges of +3, +2, +1, 0, −1 and −3, and 33 of these came to no usable end. Where PBEsol left other forms near the best there, the lowest few were relaxed in r²SCAN too. Next, six in PBEsol began from the best structure of a nearby charge. Last, at +1, 16 in PBEsol began with two of the host's O atoms joined, which led to a lower state at a charge of +1. That stage, with its finds carried to nearby charges, lowered the first supercell's own state by 0.11 eV at +3, 0.78 eV at +1 and 0.09 eV at 0.", "This Na has no valence electron left to give once the defect's charge is −3, so at −1 and +1 the further holes are on the host's atoms.", "Only the nearest neighbours are listed, so longer bonds may be left out.", "Every value leaves out spin–orbit coupling, which in r²SCAN hardly changes the host's gap.", "The host was relaxed with its symmetry kept. On a coarser k-mesh that both codes took, VASP's gap with the supercell's PAW files differs from our DFT code's in HSE06 by +0.007 eV (+0.1%), and in DD-RSH-CAM by +0.024 eV (+0.3%).", "DD-RSH-CAM's share of exact exchange comes from the electronic permittivity in r²SCAN, and wasn't made self-consistent. Fitted to the screening in the random-phase approximation on r²SCAN's bands, its inverse range is 1.47 Å⁻¹.", "The search can still miss a lower structure. In 91 settled defects of a random sample, twelve further random starting structures at each charge that they held lowered the least energy at some Fermi level by over 0.1 eV in 11, in r²SCAN's first supercell. The median of those falls was 0.4 eV (17% of the gap), and the largest 1.9 eV. Counting unstable charges too, 27 of 424 states fell by over 0.1 eV. This record's values include no such further random structures.", "At a charge of +3 and 0, the search's last stage replaced its earlier state, for a gain of under 0.5 eV. That earlier state could still be the lower in a larger supercell or a hybrid.", "To scale any error here, 0.1 eV is 1.6% of this crystal's gap in HSE06. The tests and other runs of ours that the methods' notes cite mostly used earlier builds of the programs."], "on r²SCAN": ["Aligned by the mean electrostatic potential, HSE06's valence-band top lies 0.82 eV below r²SCAN's, and its conduction-band bottom 0.40 eV above r²SCAN's, whose gap is 5.23 eV with the supercell's settings. Unless it is said below, a deep level stays put while those edges move, so its depth changes by that edge's shift.", "With r²SCAN, VASP also relaxed the states that are stable or nearly so in a larger supercell, of 252 atoms whose images lie 14.5 Å apart, and corrected them likewise. That changed their energies by +0.05 eV at +1, +0.05 eV at 0, +0.04 eV at −1, +0.08 eV at −2 with the hole trapped and +0.11 eV at −3. The results include those changes, while the structures and the relaxation that follows a capture are the first cell's. Any other charge takes the change of the nearest one that was repeated without a trapped carrier. Counting from the valence-band top, the first cell alone gave (+1/−1) at 0.92 eV; (−1/−2) unsettled at 0.94 eV; (−2/−3) at 1.88 eV. A still larger cell might move the formation energy by up to as much again, either way.", "The level (+1/−1) takes more than one electron at once (negative U), and there the charge 0 lies 0.54 eV higher. The level (−1/−2) isn't settled, since if the localised hole comes out too deep, it comes out too near the valence band. The crossing (−1/−3) doesn't depend on that, and lies 1.44 eV above the valence-band top. At the level (−2/−3) the hole is localised on a single O (one with 1 Na, 1 Si and 1 Zr neighbours). Its energy is taken from the orbital that it empties, in the distorted cell with that orbital filled, since r²SCAN would spread it out, and moves with the valence-band top from r²SCAN to HSE06.", "At a charge of −2 the defect has the localised hole. 81% of its orbital is on one O. The O's bond to Si, of 1.59 Å, lengthens by 0.08 Å, its bond to Zr, of 2.12 Å, lengthens by 0.26 Å, and its bond to Na, of 2.22 Å, lengthens by 0.02 Å.", "At a charge of −2 the defect can capture an electron from the conduction-band bottom, which frees 4.54 eV. The atoms then move, by 1.8 amu^½ Å in mass-weighted distance, and give 1.22 eV to phonons, so the emission peaks at 3.32 eV. Of that relaxation, 0.36 eV is the correction for the cell's size, mostly for the ions' polarisation beyond it. The motion and its forces are only those within the cell. By the forces that set off that motion, the phonons' mean energy is 81 meV, and so the Huang–Rhys factor is 15. That makes the band 0.74 eV wide at half its height in the cold, and 0.78 eV at 300 K. The two states' parabolas cross 2.2 eV up, which is the classical barrier to capture without light. Any error in HSE06's gap passes into these energies. Stiff modes rule the phonons' mean energy, so the Huang–Rhys factor is a lower bound. The electron is taken from its band's edge, though by this method it first traps itself in this crystal, by 0.57 eV, which would lower the zero-phonon line by as much. In our tests of an earlier version of this method in GaN, emission peaks were 0.15 to 0.9 eV too low, or 4 to 26% of its gap.", "By this method a hole also traps itself in the perfect crystal, by 0.32 eV, so no more than the rest of its depth binds it to the defect.", "These numbers aren't settled, and are only for information. Counted from the valence-band top, the runs put the level (−1/−2) at 0.98 eV.", "O₂ is taken as no richer than at 1000 K and 1 bar, and all else is at 0 K. With the Fermi level less than 2.61 eV below the conduction-band bottom its energy is below zero, so it would form until it had pushed the Fermi level back.", "The size correction reaches 1.9 eV in the first supercell, so the energy at a charge of −3 is less sure. The charge −2 may not be stable, since its hole moves with a band edge that may lie far beyond HSE06's. HSE06 often makes so wide a gap too narrow, by a few tenths of an eV or, in the widest, by over 2 eV, so levels may lie further from one edge or both than is given, and one just inside the true gap may be missed. The edges' error also passes into the formation energies of charged states, and of those with a shallow or localised carrier.", "The chemical potentials rest on energies at 0 K in r²SCAN, by our DFT code, of the elements, the host and any competing phases, each relaxed within its symmetry and searched for lower magnetic states in small cells. Those phases were picked from lists of known and predicted crystals by earlier calculations and learned potentials' estimates, so one may have been missed. Unmeasured cells that seem to be only the host with a little of the guest weren't counted.", "Between the charges +1 and −1 this Na's Bader charge changes by only 0.01 e, so the carriers that make that difference probably lie mostly on the host's atoms.", "Between the charges −1 and −3 this Na's Bader charge changes by only 0.01 e, so the carriers that make that difference probably lie mostly on the host's atoms."], "on HSE06": ["Our DFT code then relaxed the perfect cell and nine of the defect's structures in HSE06, on the same lattice. The perfect cell's atoms moved by up to 0.01 Å, which gained 0.02 eV, and the defect's structures were given the same moves beforehand. The valence-band top and the gap of 6.46 eV are HSE06's by our DFT code for the crystal's own cell, whose atoms were relaxed likewise, but on a k-mesh and with its symmetry kept. That widened the gap by 0.01 eV.", "At each structure's end our DFT code searched for a lower electronic state, with the net spin free. The atoms were held in that search, so it can miss a state that is lower only once they have moved. For the states that count it found none more than 0.03 eV lower.", "At a charge of +2 the defect was also relaxed from the structure and spin that it has in DD-RSH-CAM, which gave no clearly lower state that it holds tightly.", "With r²SCAN, VASP also relaxed the states that are stable or nearly so in a larger supercell, of 252 atoms whose images lie 14.5 Å apart, and corrected them likewise. That changed their energies by +0.05 eV at +1, +0.05 eV at 0, +0.04 eV at −1, +0.08 eV at −2 and +0.11 eV at −3. HSE06 wasn't run in that cell, and its energies at those charges are given the same changes. Any other charge takes the change of the nearest one that was repeated without a trapped carrier. Where its own hole is spread and not trapped, that state takes the change of the one without it.", "As the Fermi level rises through the gap, the defect's charge goes from +1 to −1, then −3. (+1/−1) lies 1.01 eV above the valence-band top and 5.45 eV below the conduction-band bottom. It takes more than one electron at once (negative U), and there the charge 0 lies 0.46 eV higher. (−1/−3) lies 1.54 eV above the valence-band top and 4.91 eV below the conduction-band bottom. It takes more than one electron at once (negative U), and there the charge −2 lies 0.20 eV higher.", "Counting from the valence-band top, the study from r²SCAN's energies, in HSE06's gap of 6.45 eV on r²SCAN's structure, has (+1/−1) at 0.91 eV; (−1/−2) unsettled at 0.98 eV; (−2/−3) at 1.91 eV. That study's energy at a charge of −2 isn't plain r²SCAN's, whose self-interaction tends to spread a carrier. The trapped hole's energy is taken from its orbital, as calculated in the same structure without that carrier.", "The defect's own relaxation in HSE06 gained 0.73 eV at +3, 0.63 eV at +2, 0.10 eV at +1, 0.07 eV at 0, 0.07 eV at −1, 0.02 eV at −2 and 0.01 eV at −3. With self-interaction taken out, the study in r²SCAN traps a hole 1.91 eV from the valence-band top, at a charge of −2. Methods can differ by half an eV or more on such a carrier, even on one structure.", "The following capture's numbers are only for information, and aren't settled, since one of its two states isn't counted as stable. At a charge of −1 the defect can capture an electron from the conduction-band bottom, which frees 4.71 eV. The atoms then move, by 6.0 amu^½ Å in mass-weighted distance, and give 4.61 eV to phonons, so the emission peaks at 0.10 eV. Of that relaxation, 0.36 eV is the correction for the cell's size, mostly for the ions' polarisation beyond it. The motion and its forces are only those within the cell. By the forces that set off that motion, the phonons' mean energy is 70 meV, and so the Huang–Rhys factor is 66. That makes the band 1.34 eV wide at half its height in the cold, and 1.43 eV at 300 K. The two states' parabolas cross 0.00 eV up, which is the classical barrier to capture without light. Any error in HSE06's gap passes into these energies. This capture is at the level (−1/−2), 1.75 eV above the valence-band top and 4.71 eV below the conduction-band bottom. That isn't among the levels above, since the state at a charge of −2 misses being stable by 0.20 eV where it comes nearest.", "HSE06 often makes so wide a gap too narrow, by a few tenths of an eV or, in the widest, by over 2 eV, so levels may lie further from one edge or both than is given, and one just inside the true gap may be missed."], "on DD-RSH-CAM": ["Our DFT code then relaxed the perfect cell and nine of the defect's structures in DD-RSH-CAM, on the same lattice. The perfect cell's atoms moved by up to 0.01 Å, which gained 0.13 eV, and the defect's structures were given the same moves beforehand. The valence-band top and the gap of 8.00 eV are DD-RSH-CAM's by our DFT code for the crystal's own cell, whose atoms were relaxed likewise, but on a k-mesh and with its symmetry kept. That narrowed the gap by 0.01 eV. DD-RSH-CAM's share of exact exchange falls from 100% at short range to 26% at long range, which is the inverse of the crystal's electronic permittivity, and is half way between at 0.3 Å. Where a band edge is made of d levels whose shell isn't full, DD-RSH-CAM's gap can be far too wide: by 1 to 3 eV in the monoxides from MnO to NiO (Liu et al., 2020, J. Phys.: Condens. Matter 32, 015502). In our tests it is 0.7 eV too wide in TiO₂, whose shell is empty, and in LiCoO₂, whose cobalt has no moment, it is 6.5 eV where HSE06 gives 4.2.", "At each structure's end our DFT code searched for a lower electronic state, with the net spin free. The atoms were held in that search, so it can miss a state that is lower only once they have moved. For the states that count it found none more than 0.03 eV lower.", "At a charge of +2 the defect was also relaxed from the structure and spin that it has in HSE06, which gave no clearly lower state that it holds tightly.", "With r²SCAN, VASP also relaxed the states that are stable or nearly so in a larger supercell, of 252 atoms whose images lie 14.5 Å apart, and corrected them likewise. That changed their energies by +0.05 eV at +1, +0.05 eV at 0, +0.04 eV at −1, +0.08 eV at −2 and +0.11 eV at −3. DD-RSH-CAM wasn't run in that cell, and its energies at those charges are given the same changes. Any other charge takes the change of the nearest one that was repeated without a trapped carrier. Where its own hole is spread and not trapped, that state takes the change of the one without it.", "As the Fermi level rises through the gap, the defect's charge goes from +3 to +2, then +1, then −1, then −3. (+3/+2) lies 1.24 eV above the valence-band top and 6.75 eV below the conduction-band bottom. (+2/+1) lies 1.26 eV above the valence-band top and 6.74 eV below the conduction-band bottom. (+1/−1) lies 2.03 eV above the valence-band top and 5.97 eV below the conduction-band bottom. It takes more than one electron at once (negative U), and there the charge 0 lies 0.23 eV higher. (−1/−3) lies 2.57 eV above the valence-band top and 5.43 eV below the conduction-band bottom. It takes more than one electron at once, but there the charge −2 lies 0.01 eV higher, so near that a negative U isn't shown.", "Counting from the valence-band top, the study from r²SCAN's energies, in HSE06's gap of 6.4 eV, has (+1/−1) at 0.91 eV; (−1/−2) unsettled at 0.98 eV; (−2/−3) at 1.91 eV. That puts (+1/−1) 5.54 eV and (−2/−3) 4.54 eV below HSE06's conduction-band bottom. That study's energy at a charge of −2 isn't plain r²SCAN's, whose self-interaction tends to spread a carrier. The trapped hole's energy is taken from its orbital, as calculated in the same structure without that carrier.", "The defect's own relaxation in DD-RSH-CAM gained 1.42 eV at +3, 1.37 eV at +2, 0.27 eV at +1, 0.21 eV at 0, 0.18 eV at −1, 0.07 eV at −2 and 0.05 eV at −3. With self-interaction taken out, the study in r²SCAN traps a hole 1.91 eV from the valence-band top, at a charge of −2. Methods can differ by half an eV or more on such a carrier, even on one structure.", "The following capture's numbers are only for information, and aren't settled, since one of its two states isn't counted as stable. At a charge of −1 the defect can capture an electron from the conduction-band bottom, which frees 5.42 eV. The atoms then move, by 6.2 amu^½ Å in mass-weighted distance, and give 5.22 eV to phonons, so the emission peaks at 0.20 eV. Of that relaxation, 0.36 eV is the correction for the cell's size, mostly for the ions' polarisation beyond it. The motion and its forces are only those within the cell. By the forces that set off that motion, the phonons' mean energy is 55 meV, and so the Huang–Rhys factor is 95. That makes the band 1.26 eV wide at half its height in the cold, and 1.42 eV at 300 K. The two states' parabolas cross 0.00 eV up, which is the classical barrier to capture without light. Any error in DD-RSH-CAM's gap passes into these energies. This capture is at the level (−1/−2), 2.58 eV above the valence-band top and 5.42 eV below the conduction-band bottom. That isn't among the levels above, since the state at a charge of −2 misses being stable by 0.01 eV where it comes nearest.", "The charge +2 is stable by only 0.01 eV, which is within this method's error, so it may not be stable at all.", "The search can miss holes that are trapped on separate anions, and the hybrid was given a further start for them only where its notes say so, on one choice of atoms. So a state with several holes may lie lower than any here, by some tenths of an eV or more, which would move or add levels on the valence band's side."]}, "run_times": ["HSE06 single point, with a search for lower states, in our DFT code, 2 runs (96 atoms): 424 to 1,620 s each on 8 vCPUs (AMD EPYC, Intel Xeon).", "HSE06 relaxation, with a search for lower states, in our DFT code, 11 runs (96 atoms): 592 to 7,937 s each on 8 vCPUs (AMD EPYC, Intel Xeon).", "HSE06 band edges of the host in our DFT code (12 atoms): 14 s on 16 vCPUs (AMD EPYC).", "HSE06 relaxation of the host's own cell in our DFT code (12 atoms): 37 s on 8 vCPUs (Intel Xeon).", "HSE06 band edges of the host in our DFT code (12 atoms): 145 s on 8 vCPUs (Intel Xeon).", "DD-RSH-CAM single point, with a search for lower states, in our DFT code, 2 runs (96 atoms): 769 to 1,081 s each on 8 vCPUs (AMD EPYC).", "DD-RSH-CAM relaxation, with a search for lower states, in our DFT code, 11 runs (96 atoms): 606 to 15,366 s each on 8 vCPUs (AMD EPYC, Intel Xeon).", "DD-RSH-CAM band edges of the host in our DFT code (12 atoms): 18 s on 16 vCPUs (AMD EPYC).", "DD-RSH-CAM relaxation of the host's own cell in our DFT code (12 atoms): 68 s on 8 vCPUs (AMD EPYC).", "DD-RSH-CAM band edges of the host in our DFT code (12 atoms): 216 s on 8 vCPUs (Intel Xeon).", "HSE06 single point of a reference in our DFT code, 2 runs (1 to 2 atoms): 18 to 41 s each on 8 vCPUs (AMD EPYC).", "r²SCAN single point, with a search for lower states, in our DFT code, 5 runs (96 atoms): 49 to 95 s each on 8 vCPUs (AMD EPYC, Intel Xeon).", "r²SCAN single point of a reference in our DFT code, 2 runs (1 to 2 atoms): 4 to 8 s each on 8 vCPUs (AMD EPYC).", "G₀W₀ of the host in our DFT code (12 atoms): 8 s on 16 vCPUs (AMD EPYC).", "G₀W₀ of a doped supercell in our DFT code, 2 runs (96 atoms): 70 to 79 s each on 16 vCPUs (AMD EPYC, Intel Xeon)."]}